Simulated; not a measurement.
{"what": "the F 1s, Si 2p and O 1s XPS lines at a defect", "defect": "a dangling bond on O, backed by one Si", "passivant": "F in place of the O", "place": "5.8 Å into the amorphous SiO₂ from interface 1, strained Si₀.₇₅Ge₀.₂₅(110) under SiO₂", "stack": "SiO₂ on strained Si₀.₇₅Ge₀.₂₅(110)", "model": "The clean cell has 231 atoms and is 10.9 × 11.5 Å in the plane. It repeats 19 Å of Si₀.₇₅Ge₀.₂₅ and 12 Å of amorphous SiO₂, with no vacuum. In the plane the Si₀.₇₅Ge₀.₂₅ has r²SCAN's lattice constant of Si (a = 5.444 Å). The alloy has its share of Ge in each plane, at random, but its atoms that bond to the film's anions are all Si, and so are those that bear H. Its band edges are those of a 16-atom cell, which in r²SCAN lay within 0.06 eV (about 10% of the gap) of the mean of six random 64-atom ones. The film is one small, fully bonded network of about 2.3 g/cm³, which stands in for the glass. The channel's atoms with one, two and three bonds to O number 10, 1 and 0 at interface 1, and 10, 0 and 0 at interface 2. The cell has the bonds of a model of SiO₂ on Si(110). That is one of 48 networks that were annealed by switching bonds under a model of springs, with six H atoms on chosen sorts of site. The learned potential PET-MAD relaxed the lowest, and r²SCAN chose among eight for a low energy, a clean gap, a small field in the channel and a usual density. The cell was aged until 47 anneals and pushes with PET-MAD proposed nothing that r²SCAN put 0.01 eV lower. r²SCAN then relaxed its atoms and its period. A real interface has many local structures, and this is only one.", "method": "XPS binding energies by ΔSCF in VASP 6.6.1, with plane waves to 420 eV and PAW potentials, in the screened hybrid HSE06, the meta-GGA r²SCAN and the GGA PBEsol, each self-consistent. A binding energy is the total energy with one core electron taken from one atom, less the ground state's, with the atoms held. The valence electrons relax about the hole. The hole is spherical and has no spin, and the other core electrons are frozen, so there are no multiplets, spin–orbit splittings, satellites or widths. The structures were relaxed beforehand in our DFT code's HSE06. The runs have the one k-point (¼, ¼, ¼). The electron leaves the cell, and the hole's periodic images are removed by this study's own solution of Komsa and Pasquarello's model, with the layers' calculated optical permittivities. That leaves a lone hole at its nearest interface, with the thick layer on each side going on for ever, and with any layer of under 8.5 Å between them as it is. No layer has free carriers. The defect has the lowest form that a search found near its site, from starts that were built by rule or proposed by learned potentials. It's named as it was built, and its bonds show what it became. Only a few of the added and near atoms have a hole. Most near ones were picked for a bond to an added atom or for the largest change of their potential in our DFT code, so they aren't typical. Each charge has the spin that a search for lower electronic states found in our DFT code, and keeps it with the hole. Of the charges that stayed at the defect, those given are up to three that HSE06 has lowest as the Fermi level crosses the gap of Si₀.₇₅Ge₀.₂₅, with the one at its top, and the neutral one of a bare O vacancy. None under −4 was tried, and those over +4 only for some impurities and added protons. The defect's own images are removed by that model too, with static permittivities, and its cell is lined up with the clean stack at the far atoms. The PAW files are F, Ge_d_GW, H, O and Si_GW. VASP's warning from BRMIX comes once, as a charged cell's run starts from neutral atoms' densities, and is harmless there. Where mixing didn't settle, a run went on by direct minimisation, and any error from FEXCP is that first try's.", "known_errors": "Against measurements, this study's HSE06 values (r²SCAN's at metals) were off on average by 0.32 eV (28.4%) in 55 shifts of atoms at interfaces or defects (with the right sign in 50 of the 51 of 0.3 eV or more), 0.33 eV (12.1%) in 16 shifts between layers (with the right sign in 16 of the 16 of 0.3 eV or more) and 0.42 eV (42% of a typical shift of 1 eV) in 38 lines counted from another element's or from a metal's Fermi level. Our marks are 25% with nine right signs in ten for each of the first two groups, and 0.5 eV for the third. By those, the first misses. Without GeO₂'s values, whose miss led us to change Ge's PAW file, the first group was 0.29 eV (26.6%) off, and the first misses. 49 more measured values have no calculated one. A measured peak's assignment to a bonding is itself often inferred, and some were measured on another shell, as Ga's and Ge's 3d. Of the shifts in the first two groups, Si's 36 were 0.20 eV (10.8%) off; O's 12 were 0.50 eV (32.1%) off. As a test of the frozen core, HSE06's shifts between gas molecules were set against all-electron ΔSCF in PySCF: F 1s was, on average over 9 shifts, 0.05 eV (3%) off, mostly too large; Si 2p was, on average over 5 shifts, 0.26 eV (12%) too large; O 1s was, on average over 15 shifts, 0.02 eV (1%) off. In r²SCAN, a cell of twice the area moved six shifts in three clean stacks by up to 0.04 eV (4% of a shift of 1 eV), and a 4 × 4 mesh of k-points by up to 0.01. A shift between two layers includes this model's interface dipole. Its error can only be judged from the band offsets, which have the functional's own error too. Over this study's defects the size checks average 0.02, 0.03 and 0.07 eV at charges 0, ±1 and ±2 (about 9, 3 and 6% of the initial-state changes), though far-reaching forms have none. At ±3 and ±4, where few have one, the correction for the defect's images averages 0.4 eV (25%). No higher charge has one, so those are the least sure. ", "conventions": "A shift is positive where the binding energy is higher, and counts from a layer's mean line in the clean stack: Si 2p from that of the Si₀.₇₅Ge₀.₂₅ and O 1s from that of the amorphous SiO₂. A mean line is that of the layer's regular inner atoms, with their mean initial state and the mean screening of up to three of them. A shift's initial-state part is that of the core's Kohn–Sham level in the ground state, and its final-state part is the rest, which comes from how the hole is screened. Each binding energy is calculated as a difference from the same line in a gas, and put on an absolute scale by the measured F 1s at 694.23 eV in HF (as given in Huang, J. Chem. Theory Comput., 20, 7990, 2024), Si 2p at 107.3 eV in SiH₄ (as given in Ozaki, arXiv:1607.05544, 2016) and O 1s at 539.9 eV in H₂O (as given in Huang, J. Chem. Theory Comput., 20, 7990, 2024). A shift uses no measured value. The valence edge of Si₀.₇₅Ge₀.₂₅ is its bulk's, at the layer's middle in the clean stack, in each functional's own bands, and a crystal's includes spin–orbit coupling. Its distance from this cell's last filled level is our DFT code's, with r²SCAN's for PBEsol. A measurement from the Fermi level is higher by that level's height over the edge. An IAO charge is an atom's charge in our DFT code's intrinsic atomic orbitals, in HSE06, without the hole. Atoms keep their numbers in the clean stack. A depth counts from the plane that divides two layers, which an interface's own atoms can lie on either side of. Both interfaces are strained Si₀.₇₅Ge₀.₂₅(110) under SiO₂. Added atoms follow the last. A change is an atom's binding energy with the defect, less its own in the clean stack. Places in Å count from the defect's centre, with z across the layers.", "mean_lines_of_the_clean_stack": [{"line": "Si 2p", "layer": "Si₀.₇₅Ge₀.₂₅", "inner_atoms": 54, "of_which_a_hole_counts_in_the_mean": 1, "shift_eV": "the zero", "Si 2p binding energy from the valence edge of Si₀.₇₅Ge₀.₂₅, eV": {"HSE06": 99.41, "r²SCAN": 99.53, "PBEsol": 99.83}, "standard_deviation_of_their_initial_state_shifts_in_PBEsol_eV": 0.06, "slope_of_the_layer's_initial_state_shifts_along_z_in_PBEsol_eV_per_nm": 0.01, "part of the line that is screening by the other layers, in the continuum model, eV": 0.02}, {"line": "Si 2p", "layer": "amorphous SiO₂", "inner_atoms": 17, "of_which_a_hole_counts_in_the_mean": 3, "shift_eV": {"HSE06": 3.91, "r²SCAN": 4.02, "PBEsol": 3.64}, "Si 2p binding energy from the valence edge of Si₀.₇₅Ge₀.₂₅, eV": {"HSE06": 103.31, "r²SCAN": 103.55, "PBEsol": 103.47}, "standard_deviation_of_their_initial_state_shifts_in_PBEsol_eV": 0.13, "slope_of_the_layer's_initial_state_shifts_along_z_in_PBEsol_eV_per_nm": 0.03, "part of the line that is screening by the other layers, in the continuum model, eV": -0.26}, {"line": "O 1s", "layer": "amorphous SiO₂", "inner_atoms": 34, "of_which_a_hole_counts_in_the_mean": 3, "shift_eV": "the zero", "O 1s binding energy from the valence edge of Si₀.₇₅Ge₀.₂₅, eV": {"HSE06": 532.33, "r²SCAN": 532.63, "PBEsol": 532.78}, "standard_deviation_of_their_initial_state_shifts_in_PBEsol_eV": 0.12, "slope_of_the_layer's_initial_state_shifts_along_z_in_PBEsol_eV_per_nm": 0.03, "part of the line that is screening by the other layers, in the continuum model, eV": -0.22}], "the_same_atoms_in_the_clean_stack": [{"atom": "Si140", "place": "5.8 Å into the amorphous SiO₂ from interface 1", "bonds_angstrom": {"O128": 1.614, "O160": 1.618, "O167": 1.62, "O215": 1.624}, "iao_charge": 1.83, "Si 2p shift, eV": {"HSE06": 3.73, "r²SCAN": 3.84, "PBEsol": 3.47}, "parts_of_PBEsol's_shift_eV": {"initial_state": 0.99, "final_state": 2.48}}, {"atom": "O167", "place": "5.3 Å into the amorphous SiO₂ from interface 1", "bonds_angstrom": {"Si140": 1.62, "Si156": 1.622}, "bond_angles_degrees": [128], "iao_charge": -0.93, "O 1s shift, eV": {"HSE06": -0.16, "r²SCAN": -0.17, "PBEsol": -0.15}, "parts_of_PBEsol's_shift_eV": {"initial_state": -0.22, "final_state": 0.07}}], "with_the_defect": [{"charge": "0", "net_spin_moment_mu_B": 0, "Fermi levels at which our DFT code's HSE06 has it lowest of the charges that stayed at the defect, in eV over the valence edge of Si₀.₇₅Ge₀.₂₅ where that layer comes nearest, in a gap of 0.9 eV": [0.0, 0.9], "place": "5.8 Å into the amorphous SiO₂ from interface 1", "new_bonds_angstrom": {"Si140–F232": 1.58}, "atoms_with_a_hole": [{"atom": "F232", "which": "added", "place": "5.8 Å into the amorphous SiO₂ from interface 1", "bonds_angstrom": {"Si140": 1.576}, "iao_charge": -0.54, "F 1s binding energy from the valence edge of Si₀.₇₅Ge₀.₂₅, eV": {"HSE06": 686.57, "r²SCAN": 686.89, "PBEsol": 686.97}}, {"atom": "Si140", "which": "bonded to the added F", "place": "5.9 Å into the amorphous SiO₂ from interface 1", "bonds_angstrom": {"F232": 1.576, "O160": 1.605, "O167": 1.612, "O215": 1.612}, "iao_charge": 1.91, "Si 2p shift, eV": {"HSE06": 4.25, "r²SCAN": 4.35, "PBEsol": 3.95}, "parts_of_PBEsol's_shift_eV": {"initial_state": 1.38, "final_state": 2.57}, "change_eV": {"HSE06": 0.52, "r²SCAN": 0.5, "PBEsol": 0.48}, "parts_of_PBEsol's_change_eV": {"initial_state": 0.39, "final_state": 0.09}}, {"atom": "O167", "which": "2.6 Å from the defect's centre", "place": "5.3 Å into the amorphous SiO₂ from interface 1", "bonds_angstrom": {"Si140": 1.612, "Si156": 1.625}, "bond_angles_degrees": [131], "iao_charge": -0.93, "O 1s shift, eV": {"HSE06": 0.11, "r²SCAN": 0.1, "PBEsol": 0.11}, "parts_of_PBEsol's_shift_eV": {"initial_state": 0.01, "final_state": 0.1}, "change_eV": {"HSE06": 0.27, "r²SCAN": 0.27, "PBEsol": 0.25}, "parts_of_PBEsol's_change_eV": {"initial_state": 0.23, "final_state": 0.02}}], "near_atoms_angstrom": {"F232": [0.0, 0.0, 0.0], "Si140": [1.53, 0.35, 0.07], "O215": [2.0, 0.12, 1.6], "O167": [1.73, 1.86, -0.45], "O160": [2.33, -0.61, -0.94], "O178": [1.09, -2.98, 0.94], "O187": [0.09, -1.58, 2.95], "Si156": [1.14, 2.61, -1.77], "O225": [-1.53, -2.81, 1.24], "O222": [1.02, 1.54, -2.97], "Si134": [-0.11, -2.87, 2.01], "O191": [-0.24, 3.3, -1.28], "O163": [-3.39, -1.05, -1.26], "O228": [0.16, -0.67, -3.94], "Si147": [3.18, -0.66, 2.39], "Si150": [3.55, -1.58, -1.31], "O211": [0.47, 2.95, 2.9]}, "PBEsol's initial-state changes of the near atoms' lines, with no hole, eV": {"Si140 2p": 0.39, "O215 1s": 0.19, "O167 1s": 0.23, "O160 1s": 0.16, "O178 1s": -0.11, "O187 1s": -0.07, "Si156 2p": 0.12, "O225 1s": -0.22, "O222 1s": 0.09, "Si134 2p": -0.1, "O191 1s": 0.09, "O163 1s": -0.08, "O228 1s": 0.01, "Si147 2p": 0.06, "Si150 2p": 0.05, "O211 1s": 0.01}}], "agreement_of_the_functionals_on_the_changes": {"margin": 0.1, "all methods": {"on_each_atom's_sign": {"agree": 2, "disagree": 0}, "on_each_pair's_order": {"agree": 1, "disagree": 0}}, "r²SCAN against HSE06": {"on_each_atom's_sign": {"agree": 2, "disagree": 0}, "on_each_pair's_order": {"agree": 1, "disagree": 0}, "mean_difference": -0.01, "mean_absolute_difference_as_percent_of_the_mean_size": 2.5, "mean_absolute_difference_in_changes_between_atoms_as_percent_of_their_mean_size": 8.0}, "PBEsol against HSE06": {"on_each_atom's_sign": {"agree": 2, "disagree": 0}, "on_each_pair's_order": {"agree": 1, "disagree": 0}, "mean_difference": -0.03, "mean_absolute_difference_as_percent_of_the_mean_size": 7.6, "mean_absolute_difference_in_changes_between_atoms_as_percent_of_their_mean_size": 8.0}}, "median minutes for one hole on 32 CPUs, with each functional starting from the last one's orbitals": {"PBEsol": 3.8, "r²SCAN": 4.8, "HSE06": 23.7}, "run_times": ["single points of the ground state in VASP, in PBEsol, then r²SCAN, then HSE06, 2 runs (230 to 231 atoms): 2,305 to 2,427 s each on 32 vCPUs (AMD EPYC).", "single points with a core hole in VASP, in PBEsol, then r²SCAN, then HSE06, 12 runs (230 to 231 atoms): 1,481 to 2,469 s each on 32 vCPUs (AMD EPYC, Intel Xeon)."]}